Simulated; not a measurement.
{"formula": "Hf2Ir3Zn2", "space_group": "C2/m", "property": "Mössbauer parameters", "of": {"nucleus": "193Ir"}, "method": {"name": "r²SCAN", "program": "dft", "known_error": "These runs use's own PAW data, which differ from the ground state's."}, "notes": ["Spin–orbit coupling is left out, which can move the gradients at and beside Hf and Ir. In our tests it moved some heavy elements' by next to nothing, and Bi's in Bi₂Se₃ by over half.", "Where the asymmetry is near 1, the signs and Vzz's axis say little."], "values": {"sites": {"Ir1": {"isomer_shift_mm_per_s": 0.38, "quadrupole_splitting_mm_per_s": -2.31, "Vzz_1e21_V_per_m2": -14.6, "asymmetry": 0.4, "Vzz_axis": "at 14° to its shortest bond (to Zn)"}, "Ir2": {"isomer_shift_mm_per_s": 0.4, "quadrupole_splitting_mm_per_s": 1.68, "Vzz_1e21_V_per_m2": 9.83, "asymmetry": 0.83, "Vzz_axis": "along c"}}, "mean_isomer_shift_mm_per_s": 0.4}, "structure": {"cell": {"a": 7.876, "b": 4.526, "c": 7.457, "beta": 120.78}, "sites": [["Hf", "4i", 0.2525, 0, 0.8341], ["Ir", "2a", 0, 0, 0], ["Ir", "4i", 0.4607, 0, 0.262], ["Zn", "4i", 0.198, 0, 0.4003]], "relaxed_in": "r²SCAN", "starting_structure": "a calculated one from the Alexandria database"}, "ground_state": {"method": "r²SCAN", "program": "dft", "energy_above_hull_meV_per_atom": 87, "magnetic_order": "none"}, "notes_on_the_results": {"notes": ["The parameters are for atoms at rest. Velocities are for the γ ray of 73 keV. The splitting has the sign of eQVzz, for the ground level's tabulated quadrupole moment Q of +751 mb (Stone, IAEA, INDC(NDS)-0833, 2021). A site's number counts its element's sites in the structure's order.", "By Löwdin's projections in the DFT code, Ir1's d orbitals hold 8.09 electrons, and dxy + dx²−y² − (dxz + dyz)/2 − dz² is −0.08, with z along the axis of Vzz; Ir2's d orbitals hold 8.21 electrons, and dxy + dx²−y² − (dxz + dyz)/2 − dz² is +0.01, with z along the axis of Vzz. These counts move charge from anions to cations, so they compare only between sites with like neighbours, and to about 0.03 electron. A positive imbalance makes Vzz more positive, but uneven p orbitals, which aren't counted, often outweigh it.", "The isomer shift is against Ir metal, from the density at the nucleus by a straight line that is fitted to the measured shifts of 7 sites. So few sites make the known error itself unsure, and five of them are complex ions, which we calculated in salts of our own choice."]}, "run_times": {"this_property": ["r²SCAN single point with electric field gradients (7 atoms, 3,564 k-points): 31 s on 16 vCPUs (Intel Xeon).", "r²SCAN single point with electric field gradients on a coarser k-mesh as a check (7 atoms, 1,728 k-points): 63 s on 4 vCPUs (Intel Xeon).", "r²SCAN single point (7 atoms, 768 k-points): 76 s on 4 vCPUs (Intel Xeon).", "Together these used 18 vCPU-minutes."]}}